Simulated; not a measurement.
{"formula": "Bi12SiO20", "space_group": "I23", "property": "point defect", "of": {"defect": "Al on Si's site"}, "method": {"name": "r²SCAN supercell at one k-point, searched from several starting structures in PBEsol, corrected for its size, and set against HSE06's band edges", "program": "VASP 6.6.1, with our DFT code for the band edges and the permittivity, and pydefect 0.10.1 for the correction", "known_error": "Twenty-four acceptors' levels were 0.26 eV from measured ones on average, and mostly too deep, and localised holes were up to 0.8 eV too deep; formation energies were 0.5 eV off for Schottky and Frenkel pairs, nearly all in halides, and a like calculation of neutral oxygen vacancies was 0.8 eV off."}, "notes": ["Charges from +1 to −1 were calculated, in a supercell of 66 atoms whose images lie 10.1 Å apart. There, at one mean-value k-point, away from Γ, VASP relaxed seven defect structures with PBEsol, and then, with r²SCAN, the best at each charge that the defect held. A relaxation stops, often at its first step in the second functional, once it is predicted to gain under 4 meV more in the first or 8 meV in the second, and that gain is counted. One that runs out of steps may have up to 50 meV left. The size correction (after Kumagai and Oba) uses a static permittivity of 42.", "The remaining notes are on the crystal's structure and ground state.", "With spin–orbit coupling a gap in r²SCAN is usually too narrow, so it needn't be nearer the real one than the gap without."], "caution": "Some of these results are doubtful; see the notes after them.", "values": {"host_band_gap_eV": 3.61, "stable_charges": [1, 0, -1], "transition_levels": [{"charges": "+1/0", "above_valence_band_eV": null, "below_conduction_band_eV": null}, {"charges": "0/-1", "above_valence_band_eV": 0.44, "below_conduction_band_eV": 3.17, "kind": "hole localised at the defect"}], "formation_energy_with_fermi_level_at_valence_band_top_eV": {"+1": 1.35, "0": 1.38, "-1": 1.82}, "formation_energy_with_fermi_level_in_mid_gap_eV": 0.02, "growth_for_these_energies": {"favours_the_defect": "most", "chemical_potentials_from_elements_at_0_K_eV": {"Al": -6.72, "Si": -7.75}, "in_equilibrium_with": ["O₂ gas at 1000 K and 1 bar", "solid Bi₂O₃ from the Materials Project", "solid Bi₂Al₄O₉ from the Materials Project"]}, "unpaired_electrons": {"+1": 0, "0": 1, "-1": 0}}, "structure": {"cell": {"a": 10.147}, "sites": [["Bi", "24f", 0.0162, 0.1759, 0.3178], ["Si", "2a", 0, 0, 0], ["O", "8c", 0.1972, 0.1972, 0.1972], ["O", "8c", 0.4061, 0.4061, 0.4061], ["O", "24f", 0.0136, 0.3667, 0.7503]], "relaxed_in": "r²SCAN", "starting_structure": "a measured one from the Crystallography Open Database"}, "ground_state": {"method": "r²SCAN", "program": "our DFT code", "energy_above_hull_meV_per_atom": 0, "magnetic_order": "none"}, "notes_on_the_results": {"notes": ["Aligned by the mean electrostatic potential, HSE06's valence-band top lies 0.53 eV below r²SCAN's, and its conduction-band bottom 0.20 eV above r²SCAN's, whose gap is 2.88 eV with the supercell's settings. These values leave out spin–orbit coupling, which narrows the ground state's gap by 0.35 eV. Unless it is said below, a deep level stays put while those edges move, so its depth changes by that edge's shift.", "The level (+1/0) isn't settled, since if the localised hole comes out too deep, it comes out too near the valence band. The crossing (+1/−1) doesn't depend on that, and lies 0.23 eV above the valence-band top. At the level (0/−1) the hole is localised on and around one O (one with 1 Al and 3 Bi neighbours). Its energy is taken from the orbital that it empties, in the distorted cell with that orbital filled, since r²SCAN would spread it out, and moves with the valence-band top from r²SCAN to HSE06. In our tests holes that spread this far over their neighbours came out 0.2 to 0.3 eV too deep in a cell of the usual size.", "At a charge of −1, it has 4 O at 1.79 Å, where Si had 4 O at 1.65 Å. At a charge of +1, it has 4 O at 1.72 to 1.81 Å, where Si had 4 O at 1.65 Å, and lies 0.4 Å off the site. At a charge of 0 the defect has the localised hole. 30% of its orbital is on one O, with 20% on one Bi and 23% in all on two more O, up to 4.5 Å away. The first O's bond to Al, of 1.79 Å, lengthens by 0.02 Å, and its 3 bonds to Bi, of 2.54 to 2.57 Å, change by between −0.23 and +0.33 Å. The O moves 0.27 Å relative to those neighbours.", "The following capture's numbers are only for information, and aren't settled, since the carrier is loosely trapped, and in GaN such a one's emission came out 0.8 eV too low. At a charge of 0 the defect can capture an electron from the conduction-band bottom, which frees 3.17 eV. The atoms then move, by 4.7 amu^½ Å in mass-weighted distance, and give 0.71 eV to phonons, so the emission peaks at 2.45 eV. Of that relaxation, 0.27 eV is the correction for the cell's size, mostly for the ions' polarisation beyond it. The motion and its forces are only those within the cell. By the forces that set off that motion, the phonons' mean energy is 53 meV, and so the Huang–Rhys factor is 14. That makes the band 0.46 eV wide at half its height in the cold, and 0.52 eV at 300 K. The two states' parabolas cross 2.1 eV up, which is the classical barrier to capture without light. Any error in HSE06's gap passes into these energies.", "Whether the perfect crystal traps a hole as deeply isn't known.", "These numbers aren't settled, and are only for information. Counted from the valence-band top, the runs put the level (+1/0) at 0.02 eV.", "O₂ is taken as no richer than at 1000 K and 1 bar, and all else is at 0 K. With the Fermi level less than 1.79 eV below the conduction-band bottom its energy is below zero, so it would form until it had pushed the Fermi level back.", "The charge 0 is stable by only 0.21 eV, which is within this method's error, so it may not be stable at all. This Al has no valence electron left to give once the defect's charge is −1, so at +1 the further holes are on the host's atoms, some of which may have formed a new bond. Only the nearest neighbours are listed, so longer bonds may be left out. In such a compound of Bi, HSE06's gap may be too wide as well as too narrow, and the levels' depths err with it. The edges' error also passes into the formation energies of charged states, and of those with a shallow or localised carrier.", "The remaining notes are on the crystal's structure and ground state.", "The ground state's band edges weren't searched for again with spin–orbit coupling, so its gap with that may be too wide.", "Without spin–orbit coupling, a wide gap in r²SCAN of an oxide of Bi is typically within about 10% of the measured edge of absorption."]}, "run_times": {"this_property": ["Our DFT code, r²SCAN single point (33 atoms, 5×5×5 k-mesh): 23 s on 16 vCPUs (AMD EPYC).", "Our DFT code, HSE06 single point with band energies (33 atoms, 3×3×3 k-mesh, bands at 2 k-points): 2.2 min on 16 vCPUs (AMD EPYC).", "Our DFT code, r²SCAN single point with band energies (33 atoms, 32 k-points, bands at 4 k-points): 27 s on 4 vCPUs (AMD EPYC).", "Our DFT code, r²SCAN DFPT Γ-point phonons, permittivity and Born charges with their ground state (33 atoms, 3×3×3 k-mesh, further k-points of its own for the field's response): 2.7 min on 16 vCPUs (AMD EPYC).", "pydefect, finite-size charge corrections, 12 runs: 2 to 4 s each on 4 vCPUs, summing to 30 s.", "Its runs, timed or not, include those on the perfect crystal, and any on an element, but not those behind its hull of competing phases."]}}